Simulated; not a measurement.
{"film": "amorphous InGaZnO₄ (cooled at 3 K/ps)", "defect": "an oxygen vacancy", "series": "Oxygen vacancies in amorphous InGaZnO₄ (cooled at 3 K/ps), from site to site", "method": "Plane-wave PAW DFT in our DFT code, at the one k-point (¼, ¼, ¼) and at the film's own fixed lattice. r²SCAN found the structures, with the middle of a smooth cutoff at 330 eV in the searches and then at 540 eV. HSE06, DD-PBE0 and HISS are single points at those structures, at 510 eV. DD-PBE0 has 1/ε∞ = 0.275 of exact exchange, by the film's calculated ε∞, and HISS is a double range-separated hybrid. An even number of electrons was relaxed without spin, and then tested for a lower magnetic state in r²SCAN, but in the hybrids only at saddles with a narrow gap. \"HSE06, relaxed\" is no single point, but has each structure converged again in HSE06. At each charge DFT relaxed starting structures about the site, and for a full shell that stayed there a learned potential proposed more. The lowest form at the site was taken, which needn't be the lowest in the cell. Where hops were searched, it then settled, step by step, into any lower minimum that it reaches with its electrons kept, either over less than 0.2 eV or, if that minimum is no hop away, by a way no higher than its lowest hop. Values are for the settled form unless they say otherwise. A vacancy lies at that O site of the perfect film which is left over when all O are matched to those by the least movement, so it can move while trapped electrons stay on some of the same metals. An ionised one often settles at another site, and its main level then includes that move. Annealing, which wasn't done, would let an ionised one find lower sites and the glass close up further about it, and so raise its levels. A formation energy has the Fermi level at the conduction edge, counts O from ½O₂ and H from ½H₂ at rest, and has Kumagai and Oba's correction for a charge's images. A level (q/q′) is the Fermi level at which those charges tie. Levels are counted from the same method's conduction edge in the perfect cell, with its atoms at rest, so a negative one is in the gap and a positive one in the band. That edge is at Γ, from a 2×2×2 mesh. Electrons that spread over more than a quarter of the atoms are the band's, and give no value. Atoms' shares and charges, lengths and harmonic wavenumbers are r²SCAN's. A free energy adds the ideal gas and three modes for each atom that comes or goes, and no other change in the film's vibrations or edges. To see whether the glass itself had relaxed, each full shell's form was undone, with any missing O put back in the best of up to 25 holes. A form one hop away wasn't, and may include such a gain. It's the end of one of the lowest few hops, and others may end lower. In, Ga and Zn count as bonded to O within 2.65, 2.35 and 2.5 Å, and to H within 2.45, 2.2 and 2.25. A bond to O is broken or made if it passes that by 0.15 Å on both sides. Coordinates are in Å from the O, the vacant site, the H or the middle of two H.", "film's_making": "The film is modelled by 8 cubic, periodic and stoichiometric cells of 168 atoms, with no surface and no hydrogen of their own. A learned potential cooled each from a melt, at 3 K/ps from 1,900 to 700 K, at no pressure. r²SCAN relaxed the cells to zero pressure, though a cube keeps a shear stress of about 1 GPa, and aged them: it put a vacancy (neutral, and +2) or a proton at each O, or a hydride beside each metal atom, relaxed, undid that and relaxed again, and kept any form that was over 0.04 eV lower with no O–O or metal–metal bond. A wider search can still find lower ones. A sputtered or ALD film isn't made so, and its structure may differ.", "known_errors": "At 34 sites r²SCAN's search was repeated with twice the effort and another seed. Of their 60 forms, 49 kept their energy within 0.05 eV. Seven came out lower, by up to 0.4 eV (about 30% of r²SCAN's gap), and four higher, by up to 0.75. Forms in five compositions were relaxed again in cells eight times as large, in r²SCAN at the lower cutoff and with no new search. Some bare vacancies then gave their electrons to the band, and fell by 0.4 to 1.5 eV (30% of r²SCAN's gap or more), so the small cell can hold forms that a film wouldn't. They were all three neutral ones whose filled level lay within 0.3 eV of the conduction edge, three of 13 from there to 0.7, and seven of nine at +1 within 0.6, but none of 13 deeper forms. With electrons kept at the defect, 39 levels moved by 0.05 eV (root mean square; 4% of that gap), and 81 formation energies by 0.06, but 20 others, in which more than five atoms move over 0.5 Å, by 0.18 (15%). At the same structures, 16 r²SCAN levels differed in VASP by 0.04 eV, and 40 formation energies by 0.07 (root mean squares; 3 and 5% of the gap). From each method's conduction edge, 29 levels lay on average 0.57 eV higher in r²SCAN than in the RPA with G₀W₀'s edge, and 0.40 higher in HSE06 (19 and 14% of G₀W₀'s gap). DD-PBE0's and HISS's differed from the RPA's by 2 and 5% of it (root mean squares), though their gaps are 17% wider. Where the ionised vacancy barely stays at its site, how far it settles depends on the search. ", "lab_check": "We found no measured thermodynamic level or formation energy of this defect in an amorphous film, so those and their trends with composition are unchecked. In crystalline ZnO, each method makes the vacancy deep, with no stable +1 charge, as is observed. Its filled level's depth there was 32% (1.0 eV) less than its absorption peak's energy in HSE06, which misses our bar of 0.8 eV, and 9 to 11% less in DD-PBE0 and HISS. With no bar set, 53 neutral vacancies' filled levels in amorphous InGaZnO₄ were compared with the mean optical depths of states in two sorts of transistor, which were put down to vacancies only by comparison with DFT. On average HSE06's were 17 and 31% too shallow, DD-PBE0's 36 and 13% too deep, and HISS's within 15%. HSE06's gap of amorphous InGaZnO₄ is 21% under measured ones, and DD-PBE0's and HISS's are 8 to 9% over.", "cell": {"atoms": "In24 Ga24 Zn24 O96", "side_Å": 12.86, "film's_density_g/cm³": 5.88}, "site": "cell 1, site 140 (GaZn2), an O that was chosen at random, apart from its cell's others", "that_O_in_the_perfect_film": {"its_metals_(and_how_many_O_each_has)": "Ga at 1.80 Å (4 O), Zn at 1.94 Å (4 O), Zn at 1.95 Å (4 O)", "Bader_charge_e": -1.29, "electron's_potential_energy_over_the_mean_at_O_eV": 0.39, "atoms_within_3.5_Å_xyz": "O 0.00 0.00 0.00; Ga 0.14 0.34 1.76; Zn -1.15 1.49 -0.48; Zn -0.77 -1.78 -0.17; O 0.04 1.46 -2.22; O -1.34 -1.48 -1.99; Ga 1.87 0.99 -1.88; O -1.63 0.91 2.16; O 1.05 1.93 2.01; O -2.11 -1.60 1.46; O 0.55 -1.19 2.74; Ga -0.92 0.04 -2.97; O 2.50 -0.77 -1.81; O 2.84 -0.79 1.23; O -3.02 0.97 -0.44; O 2.72 1.79 -0.49; Ga -3.11 -0.04 1.15; O 0.43 -3.29 0.33"}, "cell's_gap_eV": {"r²SCAN": 1.43, "HSE06": 2.54, "DD-PBE0": 3.48, "HISS": 3.46, "HSE06, relaxed": 2.58}, "calculated_static_permittivity_in_the_correction": 12.8, "charges": [{"charge": "+2", "starting_structures": "30, of which 1 went to another place or bonding", "has_settled_at_another_O_site": {"its_metals_(and_how_many_O_each_has)": "Ga at 1.90 Å (4 O), Ga at 2.03 Å (5 O), In at 2.11 Å (4 O)", "Bader_charge_e": -1.34, "electron's_potential_energy_over_the_mean_at_O_eV": -0.01}, "from_the_chosen_site_Å": 2.85, "film's_change": {"furthest_move": "O by 2.27 Å", "move_over_0.5_Å": "5 O, 1 Ga and 1 In", "bonds_broken": "3 In–O and 2 Ga–O", "bonds_made": "1 In–O, 2 Ga–O and 2 Zn–O"}, "atoms_within_3.5_Å_xyz": "O 1.14 -0.92 -1.76; Ga -1.72 -1.17 -1.27; In 0.36 0.85 2.49; Zn 0.46 0.64 -2.55; O -0.63 -2.54 -0.67; Ga 2.51 -0.84 -0.63; O -2.75 -0.29 0.03; Zn 0.40 -2.56 1.10; O 0.66 -1.19 2.48; O 2.70 0.97 -0.21; O -1.40 0.03 -2.62; Zn -2.53 1.64 0.30; O 1.00 2.53 1.34; O -1.72 1.21 2.27; O -1.34 2.95 -0.29; O 2.28 -2.33 0.48; In 1.78 2.85 -0.74", "formation_energy_eV": {"r²SCAN": 2.64, "HSE06": 2.77, "DD-PBE0": 3.6, "HISS": 3.74, "HSE06, relaxed": 2.84}, "of_which_the_images'_correction_in_r²SCAN_eV": 0.37, "formation_energy_at_the_chosen_site,_before_it_settles_eV": {"r²SCAN": 3.11, "HSE06": 3.26, "DD-PBE0": 4.1, "HISS": 4.25, "HSE06, relaxed": 3.3}}, {"charge": "+1", "starting_structures": "4, of which 1 gave electrons to the conduction band", "trapped_electrons": {"of_the_highest_filled_level": "Ga with 4 O has 25% (and gains 0.46 e), Zn with 3 O has 12% (and gains 0.15 e)", "closest_of_those_metals": "Ga–Zn at 2.78 Å, against 3.01 in the perfect film"}, "film's_change": {"furthest_move": "Ga by 0.68 Å", "move_over_0.5_Å": "1 Ga and 1 O", "bonds_broken": "1 In–O and 1 Ga–O", "bonds_made": "1 Ga–O and 1 Zn–O"}, "trapped_electrons'_Kohn–Sham_level_eV": {"HSE06": -1.25, "DD-PBE0": -2.1, "HISS": -1.87, "HSE06, relaxed": -1.25}, "formation_energy_eV": {"r²SCAN": 3.49, "HSE06": 3.52, "DD-PBE0": 3.96, "HISS": 4.22, "HSE06, relaxed": 3.56}, "of_which_the_images'_correction_in_r²SCAN_eV": 0.1}, {"charge": "0", "starting_structures": "38, of which 5 gave electrons to the conduction band", "trapped_electrons": {"of_the_highest_filled_level": "Ga with 3 O has 22% (and gains 0.78 e), Zn with 3 O has 15% (and gains 0.30 e)", "closest_of_those_metals": "Ga–Zn at 2.44 Å, against 3.01 in the perfect film"}, "film's_change": {"furthest_move": "Ga by 0.90 Å", "move_over_0.5_Å": "1 Ga", "bonds_broken": "1 In–O and 2 Ga–O", "bonds_made": "1 Ga–O and 1 Zn–O"}, "trapped_electrons'_Kohn–Sham_level_eV": {"r²SCAN": -0.61, "HSE06": -1.24, "DD-PBE0": -2.08, "HISS": -1.79, "HSE06, relaxed": -1.29}, "formation_energy_eV": {"HSE06, relaxed": 3.0}}], "level_(+2/0)_from_the_conduction_edge_eV": {"HISS": -0.2, "HSE06, relaxed": 0.08}, "stable_charge_at_the_conduction_edge,_before_any_hop": {"r²SCAN": "+2", "HSE06": "+2", "DD-PBE0": "0", "HISS": "0", "HSE06, relaxed": "+2"}, "those_methods_agree_on_it": false, "levels_with_every_charge_at_the_chosen_site_eV": {"(+2/0)": {"r²SCAN": 0.06}, "(+2/+1)": {"r²SCAN": 0.38, "HSE06": 0.26, "DD-PBE0": -0.13, "HISS": -0.03, "HSE06, relaxed": 0.26}}, "correlation_energy_U_there,_the_second_electron's_level_less_the_first's_eV": {"DD-PBE0": -0.8}, "notes": ["At charge +2, it settled further once its search was pooled with another in this cell.", "At charge +2, the film doesn't go back once the defect is undone, but in r²SCAN stays 0.20 eV over where it began."], "note_on_the_runs": "A run of rough relaxations has up to four, with the time of all and the steps of the longest.", "run_times": ["rough r²SCAN relaxations of a search, in our DFT code, 43 runs (167 to 168 atoms): 59 to 646 s each on 8 vCPUs (AMD EPYC, Intel Xeon).", "relaxations with a learned potential, and not DFT, 2 runs (167 atoms): 3 s each on one shared H100.", "rough r²SCAN relaxations of a search, in our DFT code, 8 runs (167 to 168 atoms): 170 to 2,420 s each on 4 vCPUs (AMD EPYC, AMD EPYC 9755, Intel Xeon).", "r²SCAN relaxation and single point, in our DFT code, 6 runs (167 to 168 atoms): 159 to 575 s each on 8 vCPUs (AMD EPYC, Intel Xeon).", "single points in HSE06, DD-PBE0, HISS, with the search for lower states, in our DFT code (167 atoms): 41 s on one H100.", "HSE06 relaxation and single point, in our DFT code (167 atoms): 31 s on one H100.", "single points in HSE06, DD-PBE0, HISS, with the search for lower states, in our DFT code, 4 runs (167 to 168 atoms): 37 to 125 s each on one H200.", "HSE06 relaxation and single point, in our DFT code, 4 runs (167 to 168 atoms): 22 to 55 s each on one H200.", "the molecule O₂ in each method, in our DFT code (2 atoms): 256 s on 8 vCPUs (AMD EPYC).", "r²SCAN force constants by finite differences, in our DFT code (168 atoms): 201 s on 8 vCPUs (AMD EPYC).", "single points in r²SCAN, HSE06, DD-PBE0, HISS, with the search for lower states, in our DFT code (168 atoms): 127 s on one H200.", "single points in HSE06, with the search for lower states, in our DFT code (168 atoms): 34 s on one H200."]}